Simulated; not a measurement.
{"formula": "Hf4CoNiP2", "space_group": "Pm", "property": "plasma frequency and Fermi velocity", "method": {"name": "r²SCAN", "program": "The DFT code and BoltzTraP2 26.3.1", "known_error": "In our tests on 28 metals, its plasma frequencies missed the measured ones by 13% in the median and were mostly too high, most of all in the magnets Fe and FeSn, at 1.7 and 2.6 times the measured."}, "notes": ["BoltzTraP2 interpolated the bands from 1738 irreducible k-points. The sums over the Fermi surface are at 300 K, without spin–orbit coupling. The plasma frequency is Drude's, unscreened. All electrons are taken to have one mean free path λ, which isn't calculated. Correlations that make electrons heavier are left out.", "These are the figures of the magnetic order that is given, and can change much with that order.", "The remaining notes are on the crystal's structure and ground state.", "r²SCAN puts the magnetic metals Cr, Fe and Co too low in energy beside many of their compounds, so one that has been made can seem unstable, most of all where that element is among its competing phases."], "caution": "The crystal's structure or ground state is in some doubt; see the notes after the results.", "values": {"plasma_frequency_eV": 2.54, "rms_fermi_velocity_1e5_m_per_s": 2.76, "resistivity_times_mean_free_path_1e-16_ohm_m2": 22.6, "lowest_plasma_frequency_eV": 2.04, "highest_plasma_frequency_eV": 2.91, "resistivity_times_mean_free_path_along_best_axis_1e-16_ohm_m2": 18.3, "resistivity_times_mean_free_path_along_worst_axis_1e-16_ohm_m2": 31.7}, "structure": {"cell": {"a": 5.156, "b": 3.575, "c": 7.394, "beta": 109.28}, "sites": [["Hf", "1a", 0, 0, 0], ["Hf", "1a", 0.4876, 0, 0.4969], ["Hf", "1b", 0.0687, 0.5, 0.6513], ["Hf", "1b", 0.5526, 0.5, 0.1363], ["Co", "1a", 0.4172, 0, 0.8663], ["Ni", "1b", 0.1333, 0.5, 0.2827], ["P", "1a", 0.9171, 0, 0.3621], ["P", "1b", 0.6375, 0.5, 0.782]], "relaxed_in": "r²SCAN", "starting_structure": "a calculated one from the Open Quantum Materials Database"}, "ground_state": {"method": "r²SCAN", "program": "dft", "energy_above_hull_meV_per_atom": 8, "magnetic_order": "antiferromagnetic"}, "notes_on_the_results": {"notes": ["The plasma frequency is 2.91 eV at 2° from the normal to the bc plane, 2.58 along b and 2.04 at 2° from c, with a root mean square of 2.54. On their own k-mesh, these sums have 0.52 states per eV and atom at the Fermi level.", "The resistivity times λ is 18.3 × 10⁻¹⁶ Ω m² normal to the bc plane, 21.3 along b and 31.7 along c, with a harmonic mean of 22.6.", "The remaining notes are on the crystal's structure and ground state.", "DFT often gives a metal weak moments that the real one lacks, so this one's may not be real."]}, "run_times": {"this_property": ["r²SCAN single point with band energies, 11 runs (16 atoms, 384 k-points, spin-polarised): from 2.7 min (bands at 93 k-points) to 4.8 min (bands at 434 k-points) on 16 vCPUs (AMD EPYC), summing to 42 min.", "BoltzTraP2, band interpolation and Boltzmann transport, 4 runs (16 atoms, 14 bands): from 4 s (93 irreducible k-points) to 17 s (1,738 irreducible k-points) on 4 vCPUs (AMD EPYC), summing to 30 s.", "Together these used 11 vCPU-hours."]}}